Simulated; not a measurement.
{"formula": "NaYAt4", "space_group": "P2/m", "property": "refractive index and optical absorption", "method": {"name": "r²SCAN with spin–orbit coupling, by independent particles, with the shift that would give HSE06's gap without the coupling, and without excitons, local fields or phonons", "program": "dft", "known_error": "In our tests it missed 15 measured gaps of compounds of Tl, Pb or Bi by 0.4 eV on average, mostly too low, and eight refractive indices were 4% too high."}, "notes": ["Each transition is smeared by 0.1 eV, which limits how well an onset is placed.", "Local fields would lower the index and the absorption most for light polarised perpendicular to its layers. In our tests on four layered semiconductors, that index less the one within the layers was 0.2 to 0.6 too high, so a large birefringence may be half the real one, and a small one many times too small or of the wrong sign.", "The remaining notes are on the crystal's structure and ground state.", "Nearly all the compounds of At from which the hull is built are copies of like elements' compounds, so a missing competing phase is likelier than usual.", "Spin–orbit coupling, left out unless a result names it, is strong in At. In our r²SCAN tests it raised four astatides' formation energies by 0.2 eV per At atom, lowered KAtF₄'s by as much, and narrowed the astatides' gaps by up to 0.9 eV.", "The gap in r²SCAN+rVV10 is typically 20 to 30% too narrow, by our tests.", "With spin–orbit coupling a gap in r²SCAN+rVV10 is usually too narrow, so it needn't be nearer the real one than the gap without."], "caution": "Some of these results are doubtful; see the notes after them.", "structure": {"cell": {"a": 7.13, "b": 4.475, "c": 7.857, "beta": 89.79}, "sites": [["Na", "1a", 0, 0, 0], ["Y", "1f", 0, 0.5, 0.5], ["At", "2m", 0.2601, 0, 0.6582], ["At", "2n", 0.258, 0.5, 0.1827]], "relaxed_in": "r²SCAN+rVV10", "starting_structure": "a guess, made by putting other elements into another crystal's structure, with its cell estimated from like compounds, by learned potentials and a fit to DFT's volumes"}, "values": {"refractive_index_at_long_wavelengths": 2.23, "electronic_permittivity": 4.96, "refractive_index_at_589_nm": 2.43, "refractive_index_at_589_nm_by_polarisation": {"at 44° from a": 2.35, "at 44° from c": 2.44, "along b": 2.51}, "birefringence_at_long_wavelengths": 0.068, "birefringence_at_589_nm": 0.162, "abbe_number": null, "onset_of_direct_absorption_at_1_per_μm_eV": 2.07, "onset_above_band_gap_eV": 0.17, "onset_of_direct_absorption_at_10_per_μm_eV": 3.19, "direct_absorption_at_589_nm_per_μm": 1.2, "efficiency_of_an_ideal_solar_cell_0.5_μm_thick_by_direct_absorption_percent": 17.1}, "ground_state": {"method": "r²SCAN+rVV10", "program": "dft", "energy_above_hull_meV_per_atom": 12, "magnetic_order": "none"}, "notes_on_the_results": {"notes": ["Every transition is moved up by 0.48 eV, which without the coupling would make the least direct gap 2.76 eV, as in HSE06. The coupling narrows r²SCAN's least direct gap by 0.86 eV, to 1.41 eV, which the shift makes 1.89 eV. It narrows r²SCAN's band gap by 0.86 eV, and the same change turns the 2.76 eV in HSE06 into 1.89 eV.", "Some polarisation reaches 1 per μm at 1.95 eV, and at 3.03 eV all of them do, a spread of 1.08 eV. The first polarisation lies along b and the last at 19° from c, 90° apart. In between, the strongest absorption falls back to 1.5 per μm, at 2.78 eV.", "Up to 9 eV, the mean ε₂, smoothed by 0.1 eV, has peaks of 0.34 at 2.3 eV, 4.9 at 3.5 eV and 5.8 at 6.8 eV.", "Light of 589 nm lies above the direct gap, so the index there is the real part of a complex one, which we haven't tested and which can change fast with the wavelength. The mean index rises by 0.0972 from 656 to 486 nm, for an Abbe number of 14.8, which doesn't count, since the crystal absorbs at or near those wavelengths.", "Sunlight (AM1.5G) offers 17.1 mA/cm² above the band gap of 1.89 eV, of which a film 500 nm thick on a mirror, with no reflection at its front, absorbs 11.7. With only the radiative loss of a perfect absorber with that gap, a film's efficiency would be 17.1%.", "Without the coupling, by the same functional and shift, absorption would reach 1 per μm at 2.87 eV, which is 0.11 eV above its band gap of 2.76 eV; the spread between polarisations would be 1.04 eV; the index at 589 nm would be 2.28; the Abbe number would be 11.9; a film's efficiency would be 5.0%."]}, "run_times": {"this_property": ["r²SCAN single point, 2 runs (6 atoms): 17 s (48 k-points) and 28 s (168 k-points) on 4 vCPUs (Intel Xeon).", "r²SCAN single point with band energies, 2 runs (6 atoms, 48 k-points): 16 s (bands at 21 k-points) and 46 s (bands at 94 k-points) on 4 vCPUs (Intel Xeon).", "HSE06 single point with band energies (6 atoms, 48 k-points, bands at 4 k-points): 44 s on 16 vCPUs (Intel Xeon).", "r²SCAN+SOC single point with band energies (6 atoms, 48 k-points, with a search for the band edges over many further k-points): 2.6 min on 16 vCPUs (Intel Xeon).", "r²SCAN+SOC single point with independent-particle optics (6 atoms, 54 k-points, 1,458-point k-mesh for the optics, 96 empty bands): 49 min on 16 vCPUs (Intel Xeon).", "r²SCAN single point with independent-particle optics (6 atoms, 54 k-points, 1,458-point k-mesh for the optics, 48 empty bands): 2.9 min on 16 vCPUs (Intel Xeon).", "r²SCAN single point with independent-particle optics (6 atoms, 72 k-points, 48 empty bands, k·p interpolation between the k-points): 13 min on 4 vCPUs (Intel Xeon).", "Together these used 16 vCPU-hours."]}}